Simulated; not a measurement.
{"material": "amorphous Al₇₅Ge₂₀Zr₅ oxide", "family": "silicate glasses and oxynitrides", "design": {"base": "Al", "second": "Ge", "second_percent": 20, "third": "Zr", "third_percent": 5, "fourth": null, "fourth_percent": 0, "nitrogen": 0}, "nominal_atomic_percent": {"Al": 28.57, "Ge": 7.62, "O": 61.9, "Zr": 1.9}, "method": "One cell of this glass, which learned potentials quenched from the melt and DFT then relaxed. One cell's values scatter about the glass's. Springs kept the hot anions from pairing. So fast a quench leaves more disorder than a real glass has, and the composition may really crystallise or unmix. VASP then calculated the cells in r²SCAN+rVV10 at one k-point, without spin. A cell counts as relaxed if no force is over 0.15 eV/Å. A learned potential proposes how the ions follow a strain or a field, and directions in which it slides are pinned. That can leave one cell's modulus a fifth too high. The moduli are Voigt's averages, an upper bound. Neighbours are counted within 1.32 times the cation's usual distance to its three nearest anions, and their means are over the cations. The mean bond length averages each kind of bond's median. The formation energy is from the elements' crystals and molecules, whose runs had their own cutoff and k-meshes, with no correction. The electrons' responses are plain r²SCAN's. The spectrum is of independent electrons on a finer mesh, with the empty bands raised by HSE06's shift. Tauc's line is fitted where α is 30,000 to 200,000 per cm, and no gap is given where it ends well below the cells' lowest transitions. The index is at 633 nm, from ε∞ in a finite field, with that spectrum's dispersion.", "check_against_measurements": {"summary": "Against measurements on dense films and bulk glasses of oxides and oxynitrides, this method's mean error, and its root-mean-square error in a change, were: density 1% low and 5% (45 cases); Young's modulus 18% low and 21% (29 cases); index 1% high and 3% (34 cases); dielectric constant κ 3% low and 37% (76 cases); Tauc gap 13% low and 23% (31 cases, and 1 with no value). Over amorphous materials of all sorts, they were 1% high and 2% for 50 bond lengths, and 1% high and 13% for 53 coordination numbers. No formation energy or thermal conductivity was compared.", "properties": {"density": {"bar": "met", "least_change_taken_as_resolved": "12%"}, "Young's modulus": {"bar": "missed, with an error in a change of 21% (23% among films), against a bar of 11% and 64% for predicting no change", "least_change_taken_as_resolved": "26%"}, "refractive index": {"bar": "missed, with an error in a change of 4.1% among films, against a bar of 3.5% and 19% for predicting no change", "least_change_taken_as_resolved": "7%"}, "dielectric constant κ": {"bar": "missed, with an error in a change of 37% (45% among films), against a bar of 15% and 90% for predicting no change", "least_change_taken_as_resolved": "45%"}, "Tauc gap": {"bar": "missed, with an error in a change of 23%, against a bar of 9% and 39% for predicting no change", "least_change_taken_as_resolved": "26%"}, "mean bond length": {"bar": "missed, with an error in a change of 2.7% among films, against a bar of 2% and 22% for predicting no change", "least_change_taken_as_resolved": "4%"}, "mean coordination number": {"bar": "missed, with an error in a change of 13% (15% among films), against a bar of 10% and 69% for predicting no change", "least_change_taken_as_resolved": "17%"}}}, "atoms_in_the_cell": {"Al": 28, "Ge": 8, "O": 62, "Zr": 2}, "density_g_per_cm3": 3.696, "youngs_modulus_gpa": 131.101, "mean_coordination": 4.711, "mean_bond_length_angstrom": 1.844, "formation_energy_ev_per_atom": -2.864, "static_dielectric_constant": 9.291, "refractive_index": 1.742, "tauc_gap_ev": 4.653, "bulk_modulus_gpa": 105.884, "shear_modulus_gpa": 50.672, "electronic_dielectric_constant": 2.977, "hse06_gap_between_levels_at_gamma_ev": 4.758, "failures": [], "structure_from_the_learned_potential": {"cubic_cell_side_angstrom": 10.421, "positions_angstrom": {"Al": [[0.252, 5.008, 1.11], [6.666, 9.229, 0.715], [2.381, 4.601, 8.088], [4.396, 3.9, 6.329], [3.59, 5.928, 5.049], [0.544, 10.13, 7.532], [5.882, 10.204, 8.203], [3.216, 9.13, 6.716], [9.53, 7.739, 0.97], [3.741, 1.67, 1.1], [2.806, 6.582, 10.373], [0.294, 2.557, 9.388], [5.581, 7.529, 2.99], [7.064, 9.251, 5.39], [9.341, 8.322, 4.277], [1.46, 2.441, 6.311], [8.592, 8.464, 8.88], [0.667, 2.338, 2.666], [8.983, 3.823, 5.837], [4.079, 9.397, 0.581], [6.531, 3.231, 0.594], [8.802, 6.457, 6.488], [0.793, 5.39, 5.599], [4.632, 1.175, 6.045], [5.674, 0.197, 3.159], [0.786, 7.472, 8.226], [7.93, 1.634, 2.168], [9.722, 0.893, 4.688]], "Ge": [[7.005, 2.213, 5.106], [1.025, 0.185, 0.229], [1.624, 9.527, 4.136], [3.239, 2.643, 3.937], [7.801, 1.452, 9.003], [5.344, 7.08, 6.995], [5.103, 5.122, 9.385], [2.321, 6.924, 2.844]], "O": [[6.213, 8.618, 6.959], [5.36, 8.263, 1.441], [8.041, 6.944, 8.124], [3.78, 7.53, 6.238], [2.782, 0.432, 0.173], [0.286, 3.759, 6.111], [4.492, 0.246, 1.848], [3.271, 2.384, 6.32], [1.861, 8.907, 7.771], [2.563, 5.041, 6.373], [0.52, 0.873, 6.218], [9.881, 8.817, 7.775], [1.555, 2.581, 4.413], [4.305, 10.362, 7.336], [9.063, 2.595, 8.676], [4.075, 5.441, 0.292], [2.042, 6.158, 8.854], [2.872, 9.927, 5.236], [5.279, 6.73, 8.687], [0.095, 4.306, 9.93], [9.365, 1.852, 3.156], [7.631, 3.897, 4.65], [0.504, 1.833, 0.773], [2.655, 2.488, 2.238], [5.888, 8.987, 4.013], [10.077, 7.115, 9.633], [1.557, 3.045, 8.197], [5.475, 9.69, 9.856], [0.14, 4.064, 2.51], [6.749, 4.557, 9.789], [4.898, 2.786, 0.527], [8.1, 7.688, 5.425], [7.534, 3.586, 1.967], [9.476, 5.535, 4.917], [6.206, 1.57, 8.389], [7.792, 10.099, 8.628], [5.685, 2.744, 6.135], [7.167, 10.352, 1.955], [8.654, 1.995, 5.782], [0.514, 8.493, 4.982], [4.023, 6.725, 3.418], [9.074, 5.811, 1.013], [8.617, 9.929, 4.62], [7.639, 1.825, 0.323], [4.352, 1.295, 4.223], [8.436, 4.784, 7.224], [2.934, 8.238, 0.083], [8.028, 8.305, 0.155], [0.526, 0.701, 8.997], [6.805, 6.324, 3.046], [0.172, 6.415, 6.948], [1.845, 6.09, 4.305], [0.719, 0.411, 3.471], [2.219, 8.637, 2.719], [6.676, 1.664, 3.473], [6.367, 0.472, 5.762], [0.117, 9.268, 0.738], [4.177, 4.214, 8.182], [9.456, 7.559, 2.734], [5.256, 5.607, 6.001], [1.68, 6.152, 1.367], [3.994, 4.153, 4.462]], "Zr": [[8.753, 5.297, 9.198], [8.309, 5.16, 3.052]]}}, "structure_relaxed_by_dft": {"cubic_cell_side_angstrom": 10.41, "positions_angstrom": {"Al": [[0.246, 5.003, 1.111], [6.655, 9.214, 0.708], [2.371, 4.601, 8.076], [4.393, 3.899, 6.322], [3.586, 5.92, 5.043], [0.544, 10.12, 7.522], [5.882, 10.207, 8.188], [3.221, 9.116, 6.715], [9.523, 7.725, 0.963], [3.734, 1.668, 1.096], [2.786, 6.582, 10.359], [0.305, 2.56, 9.379], [5.576, 7.521, 2.988], [7.059, 9.242, 5.389], [9.338, 8.309, 4.265], [1.454, 2.445, 6.307], [8.58, 8.458, 8.869], [0.667, 2.34, 2.666], [8.968, 3.813, 5.84], [4.072, 9.387, 0.571], [6.536, 3.223, 0.595], [8.786, 6.447, 6.481], [0.788, 5.388, 5.59], [4.62, 1.167, 6.037], [5.665, 0.195, 3.15], [0.783, 7.47, 8.216], [7.921, 1.625, 2.172], [9.717, 0.896, 4.685]], "Ge": [[6.995, 2.203, 5.113], [1.021, 0.185, 0.231], [1.638, 9.53, 4.125], [3.235, 2.639, 3.94], [7.807, 1.456, 8.988], [5.352, 7.063, 6.997], [5.09, 5.103, 9.392], [2.316, 6.922, 2.84]], "O": [[6.213, 8.611, 6.957], [5.347, 8.252, 1.436], [8.035, 6.935, 8.115], [3.779, 7.513, 6.243], [2.779, 0.435, 0.164], [0.279, 3.759, 6.112], [4.48, 0.243, 1.842], [3.262, 2.379, 6.291], [1.859, 8.898, 7.761], [2.558, 5.03, 6.361], [0.524, 0.872, 6.209], [9.872, 8.811, 7.769], [1.542, 2.593, 4.409], [4.299, 10.357, 7.335], [9.063, 2.616, 8.671], [4.042, 5.43, 0.3], [2.038, 6.161, 8.831], [2.891, 9.914, 5.232], [5.276, 6.716, 8.694], [0.117, 4.305, 9.919], [9.357, 1.851, 3.16], [7.623, 3.884, 4.649], [0.509, 1.844, 0.771], [2.647, 2.483, 2.235], [5.882, 8.98, 4.01], [10.069, 7.111, 9.627], [1.563, 3.037, 8.182], [5.471, 9.678, 9.837], [0.119, 4.067, 2.515], [6.747, 4.55, 9.788], [4.901, 2.782, 0.53], [8.095, 7.682, 5.417], [7.521, 3.57, 1.978], [9.463, 5.531, 4.911], [6.202, 1.581, 8.394], [7.788, 10.093, 8.613], [5.673, 2.738, 6.137], [7.157, 10.34, 1.944], [8.65, 1.984, 5.79], [0.52, 8.498, 4.973], [4.021, 6.722, 3.422], [9.05, 5.793, 1.004], [8.613, 9.916, 4.612], [7.661, 1.83, 0.324], [4.354, 1.286, 4.212], [8.406, 4.778, 7.214], [2.915, 8.238, 0.077], [8.017, 8.292, 0.151], [0.523, 0.706, 8.985], [6.813, 6.332, 3.048], [0.166, 6.412, 6.939], [1.839, 6.088, 4.301], [0.73, 0.424, 3.456], [2.238, 8.641, 2.708], [6.676, 1.646, 3.478], [6.365, 0.467, 5.78], [0.093, 9.267, 0.734], [4.165, 4.209, 8.17], [9.482, 7.538, 2.726], [5.251, 5.593, 5.996], [1.666, 6.148, 1.361], [3.993, 4.155, 4.455]], "Zr": [[8.746, 5.29, 9.188], [8.308, 5.141, 3.056]]}}, "run_times": ["melt and quench on the learned potential PET-MAD-S 1.6 (with VASP's single points, to correct its pressure), 6 runs (97 to 100 atoms): 6,809 to 7,153 s each on 4 vCPUs (AMD EPYC).", "r²SCAN+rVV10 relaxation in VASP, 6 runs (97 to 100 atoms): 329 to 530 s each on 16 vCPUs (AMD EPYC, Intel Xeon).", "r²SCAN response to a field in VASP, 4 runs (97 to 100 atoms): 599 to 2,331 s each on 16 vCPUs (AMD EPYC, Intel Xeon).", "r²SCAN+rVV10 force constants in VASP, 4 runs (97 to 100 atoms): 668 to 944 s each on 16 vCPUs (AMD EPYC, Intel Xeon).", "r²SCAN+rVV10 elastic constants in VASP, 6 runs (97 to 100 atoms): 1,176 to 2,446 s each on 16 vCPUs (AMD EPYC, Intel Xeon).", "HSE06 levels in VASP, 4 runs (97 to 100 atoms): 111 to 287 s each on 16 vCPUs (Intel Xeon).", "r²SCAN optical spectrum in VASP, 4 runs (97 to 100 atoms): 539 to 1,205 s each on 16 vCPUs (AMD EPYC, Intel Xeon)."]}